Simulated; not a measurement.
{"formula": "Na4SnO4", "space_group": "Cmcm", "property": "spin–orbit splittings at the band edges", "method": {"name": "r²SCAN with spin–orbit coupling", "program": "dft", "known_error": "In our tests on 11 semiconductors with no atom heavier than tellurium, r²SCAN's split-off energies were typically 5% under the measured ones (in Carrier and Wei, arXiv:cond-mat/0403409), while its gaps are usually too narrow, and its spin splittings have had only one test against measurement (Sakano et al., arXiv:1205.3005)."}, "notes": ["The bands, and so the gap, were made self-consistent with spin–orbit coupling, with no atom moved.", "The crystal has an inversion, which with time reversal keeps every level twofold, so no band's spins are split.", "The remaining notes are on the crystal's structure and ground state.", "The gap in r²SCAN is typically 20 to 30% too narrow, by our tests."], "caution": "The crystal's structure or ground state is in some doubt; see the notes after the results.", "structure": {"cell": {"a": 9.041, "b": 8.612, "c": 6.87}, "sites": [["Na", "8e", 0.1608, 0, 0], ["Na", "8g", 0.1511, 0.2825, 0.25], ["Sn", "4c", 0, 0.6643, 0.25], ["O", "8f", 0, 0.2057, 0.5124], ["O", "8g", 0.1883, 0.5511, 0.25]], "relaxed_in": "r²SCAN", "starting_structure": "a calculated one from the Alexandria database"}, "values": {"r²SCAN_gap_without_the_coupling_eV": 2.66, "r²SCAN_gap_with_the_coupling_eV": 2.66, "valence_top_at": "Γ", "conduction_bottom_at": "Γ", "valence_spin_splitting_meV": 0, "valence_spin_splitting_coefficient_α_eV_Å": 0, "conduction_spin_splitting_meV": 0, "conduction_spin_splitting_coefficient_α_eV_Å": 0}, "ground_state": {"method": "r²SCAN", "program": "dft", "energy_above_hull_meV_per_atom": 50, "magnetic_order": "none"}, "notes_on_the_results": {"notes": ["Without the coupling, neither edge is a threefold level that lies clear of the other bands, so no split-off energy is given.", "The remaining notes are on the crystal's structure and ground state.", "Another structure of this formula, a measured one (COD 4030179) in space group P-1, lies 24 meV per atom below the crystal."]}, "run_times": {"this_property": ["r²SCAN+SOC single point with band energies (18 atoms, 32 k-points, with a search for the band edges over many further k-points): 11 s on 16 vCPUs (Intel Xeon)."]}}